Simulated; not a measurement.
{"formula": "BaAuSF", "space_group": "Cmme", "property": "point defect", "of": {"defect": "S on F's site"}, "method": {"name": "r²SCAN supercell at one k-point, searched from several starting structures in PBEsol, relaxed in VASP, given its energies by single points in our DFT code, corrected for its size, and set against HSE06's band edges", "program": "VASP 6.6.1 for the supercells' structures, with our DFT code for their energies, our DFT code for the band edges and the permittivity, and pydefect 0.10.1 for the correction", "known_error": "This sort of defect wasn't checked systematically, but donors' levels deeper than 0.1 eV were 0.4 eV from measured ones on average, and anion vacancies' 0.6 eV, and localised holes were up to 0.8 eV too deep; formation energies were 0.5 eV off for Schottky and Frenkel pairs, nearly all in halides, and a like calculation of neutral oxygen vacancies was 0.8 eV off. All those tests but the oxygen vacancies' had VASP's energies for the supercells, and not our DFT code's. The cells weren't relaxed again in our DFT code, which would usually change the energies only slightly."}, "notes": ["Charges from +1 to −1 were calculated, in a supercell of 48 atoms whose images lie 9.9 Å apart. There, at one mean-value k-point, away from Γ, VASP relaxed nine defect structures with PBEsol, and then, with r²SCAN, the best at each charge that the defect held. A relaxation stops, often at its first step in the second functional, once it is predicted to gain under 4 meV more in the first or 8 meV in the second, and that gain is counted. One that runs out of steps may have up to 50 meV left. The size correction (after Kumagai and Oba) uses a static permittivity of 10.0 to 11.9 by axis.", "Only the nearest neighbours are listed, so longer bonds may be left out.", "The remaining notes are on the crystal's structure and ground state.", "In our tests on compounds of Rh, Ir, Pd, Pt or Au with oxygen or a halogen, the gap in r²SCAN was typically 30 to 50% narrower than HSE06's, which may itself be too wide.", "With spin–orbit coupling a gap in r²SCAN is usually too narrow, so it needn't be nearer the real one than the gap without."], "caution": "Some of these results are doubtful; see the notes after them.", "structure": {"cell": {"a": 6.247, "b": 6.217, "c": 9.185}, "sites": [["Ba", "4g", 0, 0.25, 0.3389], ["Au", "4e", 0.25, 0.25, 0], ["S", "4g", 0, 0.25, 0.8078], ["F", "4b", 0.25, 0, 0.5]], "relaxed_in": "r²SCAN", "starting_structure": "a guess, made by putting other elements into another crystal's structure, and relaxing or resizing it with learned potentials"}, "values": {"host_band_gap_eV": 2.36, "stable_charges": null, "transition_levels": [{"charges": "0/-1", "above_valence_band_eV": null, "below_conduction_band_eV": null}], "formation_energy_with_fermi_level_at_valence_band_top_eV": {"0": 2.05, "-1": 2.12}, "formation_energy_with_fermi_level_in_mid_gap_eV": 0.94, "growth_for_these_energies": {"favours_the_defect": "most", "chemical_potentials_from_elements_at_0_K_eV": {"S": -0.11, "F": -3.97}, "in_equilibrium_with": ["solid BaAu₂S₂", "solid BaS₂ from the Materials Project"]}, "opposite_growth": {"chemical_potentials_from_elements_at_0_K_eV": {"S": -0.34, "F": -3.77}, "in_equilibrium_with": ["elemental Au", "solid BaF₂ from the Materials Project"], "adds_to_formation_energy_eV": 0.43}, "unpaired_electrons": {"0": 1, "-1": 0}}, "ground_state": {"method": "r²SCAN", "program": "our DFT code", "energy_above_hull_meV_per_atom": 0, "magnetic_order": "none"}, "notes_on_the_results": {"notes": ["Aligned by the mean electrostatic potential, HSE06's valence-band top lies 0.37 eV below r²SCAN's, and its conduction-band bottom 0.08 eV above r²SCAN's, whose gap is 1.91 eV with the supercell's settings. These values leave out spin–orbit coupling, which narrows the ground state's gap by 0.19 eV. Unless it is said below, a deep level stays put while those edges move, so its depth changes by that edge's shift.", "The formation energies and levels are from single points in our DFT code with r²SCAN, at the same k-point, on the structures that VASP relaxed: the perfect cell's and the defect's at charges of +1 and −1, and also as the trapped hole distorts it. The elements' energies are our DFT code's too, as the chemical potentials are. The structures, the spins and the orbitals that decide which states count are VASP's. So are r²SCAN's own gap and band edges above.", "At the level (0/−1) the hole is localised on a single S (one with 4 Ba neighbours). Its energy is taken from the orbital that it empties, in the distorted cell with that orbital filled, since r²SCAN would spread it out, and moves with the valence-band top from r²SCAN to HSE06. It isn't known whether the defect can turn positive, since no starting structure put a second hole into the first one's distortion.", "At a charge of −1, it has 4 Ba at 2.83 Å and 4 F at 3.23 to 3.27 Å, where F had 4 Ba at 2.65 Å and 4 F at 3.12 Å. At a charge of 0 the defect has the localised hole. 64% of its orbital is on one S. The S's 4 bonds to Ba, of 2.83 Å, lengthen by 0.08 Å.", "These further numbers aren't settled. The distortion that traps the hole costs 0.49 eV, so that its light would peak at 1.79 eV.", "F₂ is taken as no richer than at 1000 K and 1 bar, and all else is at 0 K. With the Fermi level less than 0.24 eV below the conduction-band bottom its energy is below zero, so it would form until it had pushed the Fermi level back.", "At a charge of +1 this S may be lower if it bonds to a chalcogen atom of the host's, which the search didn't try at that charge. So the values that this is likeliest to change aren't given, and the others are for the structures that were found."]}, "run_times": {"this_property": ["Our DFT code, HSE06 single point with band energies (8 atoms, 75 k-points, bands at 2 k-points): 29 s on 16 vCPUs (AMD EPYC).", "Our DFT code, r²SCAN single point with band energies (8 atoms, 128 k-points, bands at 4 k-points): 15 s on 4 vCPUs (Intel Xeon).", "Our DFT code, r²SCAN DFPT Γ-point phonons, permittivity and Born charges with their ground state (8 atoms, 72 k-points, further k-points of its own for the field's response): 55 s on 16 vCPUs (AMD EPYC).", "pydefect, finite-size charge corrections, 18 runs: 2 to 4 s each on 4 vCPUs, summing to 43 s.", "Our DFT code, r²SCAN single point, 4 runs (48 atoms, 1 k-point): from 19 s to 30 s (charged cell) on 4 vCPUs (Intel Xeon), summing to 1.8 min.", "Our DFT code, r²SCAN single point with band energies (8 atoms, 128 k-points, bands at 16 k-points): 11 s on 4 vCPUs (Intel Xeon).", "Its runs, timed or not, include those on the perfect crystal, and any on an element, but not those behind its hull of competing phases."]}}